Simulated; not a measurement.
{"formula": "La6MgSn2S14", "space_group": "P3", "property": "electronic permittivity and Born charges", "method": {"name": "HSE06 perturbation theory, with the ions held, on the structure from r²SCAN", "program": "dft", "known_error": "In our tests of HSE06 on 19 crystals without moments, the electronic permittivity was typically 2% from the measured one, and at worst 35% too low."}, "notes": ["The indices and the reflectance, at normal incidence, hold well below the gap and above the vibrations, and the polarisability is by Clausius and Mossotti's relation. A single permittivity is a mean over directions, and the single index and the reflectance follow from the mean electronic permittivity. The principal indices are listed lowest first, and the birefringence is their spread.", "Tensors have x along a and y in the plane of a and b, and a Born tensor is that of the atom at its site's listed position, with a row for each direction of the field. An element's sites are numbered in the structure's order.", "The structure's stability wasn't tested in HSE06.", "The values leave out spin–orbit coupling.", "The remaining notes are on the crystal's structure and ground state.", "The gap in r²SCAN is typically 20 to 30% too narrow, by our tests."], "caution": "Some of these results are doubtful; see the notes after them.", "values": {"electronic_permittivity": 6.11, "refractive_index": 2.47, "principal_refractive_indices": [2.467, 2.467, 2.485], "birefringence": 0.018, "reflectance_below_the_gap": 0.18, "electronic_polarisability_Å3_per_formula_unit": 84.8, "electronic_permittivity_tensor": [[6.08, 0, 0], [0, 6.08, 0], [0, 0, 6.17]], "born_charges_e": [{"site": "La1", "mean": 4.17, "tensor": [[3.91, -0.09, 0.34], [0.03, 4.82, 0.6], [0.19, 0.24, 3.79]]}, {"site": "La2", "mean": 4.2, "tensor": [[4.56, 0.32, 0.5], [0.45, 4.14, -0.12], [-0.08, -0.31, 3.9]]}, {"site": "Mg", "mean": 2.09, "tensor": [[2.16, -0.05, 0], [0.05, 2.16, 0], [0, 0, 1.94]]}, {"site": "Sn1", "mean": 3.19, "tensor": [[3.02, 0.14, 0], [-0.14, 3.02, 0], [0, 0, 3.53]]}, {"site": "Sn2", "mean": 3.17, "tensor": [[3.0, 0.15, 0], [-0.15, 3.0, 0], [0, 0, 3.51]]}, {"site": "S1", "mean": -2.15, "tensor": [[-1.99, -0.05, 0], [0.05, -1.99, 0], [0, 0, -2.47]]}, {"site": "S2", "mean": -2.21, "tensor": [[-2.01, -0.08, 0], [0.08, -2.01, 0], [0, 0, -2.59]]}, {"site": "S3", "mean": -2.23, "tensor": [[-2.59, 0.19, 0.2], [0.23, -2.26, -0.14], [0.36, -0.1, -1.83]]}, {"site": "S4", "mean": -2.65, "tensor": [[-3.36, -0.14, 0.05], [-0.29, -1.91, 0.11], [0.02, 0.13, -2.68]]}, {"site": "S5", "mean": -2.68, "tensor": [[-2.5, 0.81, -0.26], [0.66, -2.81, -0.29], [-0.32, -0.25, -2.74]]}, {"site": "S6", "mean": -2.18, "tensor": [[-2.49, -0.26, 0.24], [-0.19, -2.3, 0.1], [0.24, 0.24, -1.75]]}]}, "structure": {"cell": {"a": 10.38, "c": 6.04}, "sites": [["La", "3d", 0.1323, 0.3577, 0], ["La", "3d", 0.356, 0.2226, 0.4949], ["Mg", "1a", 0, 0, 0.7741], ["Sn", "1b", "1/3", "2/3", 0.4249], ["Sn", "1c", "2/3", "1/3", 0.9164], ["S", "1b", "1/3", "2/3", 0.8137], ["S", "1c", "2/3", "1/3", 0.3061], ["S", "3d", 0.0928, 0.5782, 0.2589], ["S", "3d", 0.0944, 0.2452, 0.5405], ["S", "3d", 0.2456, 0.1537, 0.0111], ["S", "3d", 0.5164, 0.0923, 0.7523]], "relaxed_in": "r²SCAN", "starting_structure": "a guess, made by putting other elements into another crystal's structure, and relaxing or resizing it with learned potentials"}, "ground_state": {"method": "r²SCAN", "program": "dft", "energy_above_hull_meV_per_atom": 0, "magnetic_order": "none"}, "notes_on_the_results": {"notes": ["Those differ slightly, which adds to the error of any difference between the runs, and can by itself fail a check.", "The field's k-mesh was a little too coarse. So HSE06's response is corrected by two thirds of the change that r²SCAN shows from that mesh to a converged one, since HSE06's electronic permittivity changed by about that share in our tests. Uncorrected, the mean electronic permittivity is 5.97."]}, "run_times": {"this_property": ["HSE06 single point (23 atoms, 9 k-points): 44 s on 16 vCPUs (Intel Xeon).", "HSE06 DFPT permittivity and Born charges with their ground state (23 atoms, 9 k-points): 14 min on 32 vCPUs (Intel Xeon).", "r²SCAN DFPT permittivity and Born charges with their ground state (23 atoms, 9 k-points): 2.1 min on 16 vCPUs (Intel Xeon).", "r²SCAN DFPT permittivity and Born charges with their ground state (23 atoms, 36 k-points, further k-points of its own for the field's response): 1.9 min on 16 vCPUs (Intel Xeon).", "Together these used 8.8 vCPU-hours."]}}